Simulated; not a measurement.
{"formula": "CoNi2Pd", "space_group": "P4/mmm", "property": "magnetic ground state among collinear orders", "method": {"name": "r²SCAN", "program": "dft", "known_error": "On metals of V to Ni other than oxides and halides in our tests, it told rightly whether a magnet has a net moment or is an antiferromagnet in 82 of 96, made strong magnets' net moments 14% too large on average, and gave moments to 13 of 22 that have no magnetic order."}, "notes": ["The moments are spins alone, and a site's is that within a sphere whose radius is about 0.4 of its atom's shortest bond.", "Moments that are too large can reverse the polarisation's sign, as they do in iron.", "r²SCAN puts the magnetic metals Cr, Fe and Co too low in energy beside many of their compounds, so one that has been made can seem unstable, most of all where that element is among its competing phases.", "In our tests r²SCAN made most magnetic metals' net moments too large, a few by over half. A weak moment can be several times too large, and even a large one may not be real."], "caution": "Some of these results are doubtful; see the notes after them.", "values": {"magnetic_order": "ferromagnetic", "kind_of_order_is_decided_in_this_method": true, "net_moment_μB_per_formula_unit": 3.65, "magnetisation_T": 0.9, "site_moments_μB": {"Co": 2.08, "Ni": 0.83, "Pd": 0.19}, "spin_polarisation_at_fermi_level_percent": -65, "list_of_orders": [{"order": "parallel spins", "energy_meV_per_magnetic_atom": 0}, {"order": "spins opposed in none of the Co–Ni pairs at 2.44 Å, none of the Co–Co pairs at 2.59 Å, all of the Ni–Ni pairs at 3.81 Å and all of the Co–Co pairs at 7.04 Å", "energy_meV_per_magnetic_atom": 15.6}, {"order": "spins opposed in none of the Co–Ni pairs at 2.44 Å, 1/4 of the Co–Co pairs at 2.59 Å, all of the Ni–Ni pairs at 3.81 Å and all of the Co–Co pairs at 7.04 Å (0.8 μB on only half of the Ni)", "energy_meV_per_magnetic_atom": 81}]}, "structure": {"cell": {"a": 2.586, "c": 7.031}, "sites": [["Co", "1a", 0, 0, 0], ["Ni", "2h", 0.5, 0.5, 0.2291], ["Pd", "1b", 0, 0, 0.5]], "relaxed_in": "r²SCAN", "starting_structure": "a calculated one from the Alexandria database"}, "ground_state": {"method": "r²SCAN", "program": "dft", "energy_above_hull_meV_per_atom": 51}, "notes_on_the_results": {"notes": ["By their coarse meshes of k-points, the list's energies can be several meV off.", "The polarisation is averaged over about 0.1 eV, and is negative since it favours the minority spin.", "This is the lowest state found from 14 collinear starts. The list's distances and energies, per Co or Ni atom, are from rougher runs with fewer k-points, on the structure relaxed from parallel spins. With the full k-points, and relaxed only where that promised a gain, the best other state lies 15.6 meV per Co or Ni atom higher. The list leaves out further states, from +147 up."]}}